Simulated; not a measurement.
{"formula": "BaSr4O5", "space_group": "C2/m", "property": "refractive index and optical absorption", "method": {"name": "r²SCAN by independent particles, moved to HSE06's gap, without excitons, local fields, phonons or spin–orbit coupling", "program": "dft", "known_error": "In our tests on 54 crystals with direct gaps over 1.2 eV, it missed the refractive index measured below the gap by 3% on average, while Abbe numbers were about a quarter too high, and absorption near the edge was often only half the measured."}, "notes": ["The onsets rest on HSE06's gap, which is too narrow in such oxides, and leave out excitons, which lower a real edge and so take back some of that error: little of it in MgO, and more than all of it in cubic Li₂O.", "Coordinates of k are in the reciprocal axes of the conventional cell.", "The remaining notes are on the crystal's structure and ground state.", "The gap in r²SCAN is typically 20 to 30% too narrow, by our tests."], "values": {"refractive_index_at_long_wavelengths": 1.85, "electronic_permittivity": 3.42, "refractive_index_at_589_nm": 1.88, "birefringence_at_long_wavelengths": 0.002, "birefringence_at_589_nm": 0.002, "abbe_number": 34, "onset_of_direct_absorption_at_1_per_μm_eV": 4.47, "onset_above_band_gap_eV": 0.06, "onset_of_direct_absorption_at_10_per_μm_eV": 5.03, "direct_absorption_at_589_nm_per_μm": 0, "efficiency_of_an_ideal_solar_cell_0.5_μm_thick_by_direct_absorption_percent": 0.0}, "structure": {"cell": {"a": 12.296, "b": 3.698, "c": 9.095, "beta": 119.57}, "sites": [["Ba", "2a", 0, 0, 0], ["Sr", "4i", 0.1981, 0, 0.7963], ["Sr", "4i", 0.399, 0, 0.5951], ["O", "2c", 0, 0, 0.5], ["O", "4i", 0.2038, 0, 0.309], ["O", "4i", 0.3942, 0, 0.108]], "relaxed_in": "r²SCAN", "starting_structure": "a calculated one from the Alexandria database"}, "ground_state": {"method": "r²SCAN", "program": "dft", "energy_above_hull_meV_per_atom": 17, "magnetic_order": "none"}, "notes_on_the_results": {"notes": ["Every transition is moved up by 0.99 eV, which makes the least direct gap 4.45 eV, as in HSE06. The band gap in HSE06 is 4.40 eV, and without phonons nothing is absorbed between the two.", "The transition across r²SCAN's least direct gap, at the zone-boundary point k = (0.5, 0.5, 0), is weak: its Kane energy 2|p|²/m is 0.56 eV, as a mean over polarisations. No transition at that point up to 3.0 eV higher has a mean Kane energy of 1 eV.", "The polarisations' onsets lie close together: their spread, from where one reaches 1 per μm to where all do, is 0.03 eV.", "Up to 11 eV, the mean ε₂, smoothed, has a peak of 4.0 at 9.1 eV."]}, "run_times": {"this_property": ["HSE06 single point with band energies (10 atoms, 30 k-points, bands at 3 k-points): 34 s on 16 vCPUs (AMD EPYC).", "r²SCAN single point with independent-particle optics, 2 runs (10 atoms, 108 k-points): 13 s (1 k-point for the optics, 43 empty bands) and 4.3 min (62 empty bands) on 4 vCPUs (AMD EPYC).", "Together these used 27 vCPU-minutes."]}}